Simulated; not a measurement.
{"formula": "YPS4", "space_group": "I4_1/acd", "property": "surface energy and band edges", "of": {"face": "(1 0 1)", "termination": "3 S, with Y2S2 at 0.27 Å and 2 S at 0.66 Å beneath it as cut"}, "method": {"name": "r²SCAN on a slab, with HSE06 for the band edges that are marked so", "program": "dft", "known_error": "In our tests on ten faces, ionisation energies were on average 0.4 eV off in HSE06 and 0.8 in r²SCAN, and up to 1.1 and 1.7 too low (MgO), and seven faces' affinities 0.3 and 0.4 eV off on average, and up to 0.9 and 1.2; the surface energy is untested."}, "notes": ["The cut breaks 6.8 Y–S (2.82 to 3.01 Å) bonds per nm², for the two new faces together.", "The slab is bare and stoichiometric. A learned potential (PET-OMat) chose its cut and starting positions, from which r²SCAN relaxed it, with its middle held. A reconstruction may have been missed.", "The remaining notes are on the crystal's structure and ground state.", "The gap in r²SCAN is typically 20 to 30% too narrow, by our tests."], "caution": "The crystal's structure or ground state is in some doubt; see the notes after the results.", "structure": {"origin_choice": 2, "cell": {"a": 10.74, "c": 19.095}, "sites": [["Y", "8a", 0, 0.25, 0.375], ["Y", "8b", 0, 0.25, 0.125], ["P", "16e", 0.0377, 0, 0.25], ["S", "32g", 0.0661, 0.0043, 0.8391], ["S", "32g", 0.0882, 0.1133, 0.0034]], "relaxed_in": "r²SCAN", "starting_structure": "a measured one from the Crystallography Open Database", "slab": {"atoms": 144, "thickness_A": 28.1, "surface_cell": {"a": 10.74, "b": 12.2, "gamma": 116.1}}}, "values": {"surface_energy_J_per_m2": 0.26, "ionisation_energy_eV": 6.26, "electron_affinity_eV": 3.7, "ionisation_energy_hse06_eV": 6.66, "electron_affinity_hse06_eV": 3.46, "gap_at_face_eV": 2.56, "tensile_surface_stress_averaged_over_directions_N_per_m": 0.1, "outer_atoms_move_out_from_slab_middle_A": {"S": {"least": -0.13, "greatest": 0.08}}}, "ground_state": {"method": "r²SCAN", "program": "dft", "energy_above_hull_meV_per_atom": 0, "magnetic_order": "none"}, "notes_on_the_results": {"notes": ["The remaining notes are on the crystal's structure and ground state.", "Only estimates put some other structures of this formula higher, so one may still be lower. They rest on stored DFT results in the DFT code's r²SCAN+rVV10, shifted by a fit to the scale of the DFT code's r²SCAN. Only the shift depends on structures that a learned potential relaxed."]}, "run_times": {"this_property": ["The learned potential PET-OMat, first guess at the structure, which DFT may not use (48 atoms): 11 s on 4 vCPUs (AMD EPYC).", "The learned potential PET-OMat, screening and relaxations of candidate slabs, 5 runs: from 12 s (at most 128 atoms) to 9.2 min (at most 200 atoms, 6 faces) on 16 vCPUs (AMD EPYC), summing to 24 min.", "r²SCAN relaxation in a fixed cell, 6 runs (cell with vacuum): from 59 s (96 atoms, 4 k-points, 6 steps) to 2.8 min (240 atoms, 2 k-points, 6 steps) on 16 vCPUs (AMD EPYC), summing to 10 min.", "r²SCAN single point, 12 runs: from 13 s (96 atoms, 1 k-point, cell with vacuum) to 1.8 min (240 atoms, 2 k-points, cell with vacuum) on 16 vCPUs (AMD EPYC), summing to 9.0 min.", "r²SCAN single point (48 atoms, 12 k-points): 28 s on 4 vCPUs (AMD EPYC).", "r²SCAN single point with band energies, 4 runs: from 10 s (48 atoms, 16 k-points, bands at 1 k-point) to 8.0 min (240 atoms, 2 k-points, bands at 10 k-points, cell with vacuum) on 16 vCPUs (AMD EPYC), summing to 15 min.", "r²SCAN single point with band energies (48 atoms, 2×2×2 k-mesh, bands at 1 k-point): 18 s on 4 vCPUs (AMD EPYC).", "HSE06 single point with band energies (48 atoms, 2×2×2 k-mesh, bands at 2 k-points): 25 s on 32 vCPUs (AMD EPYC).", "HSE06 single point, 3 runs (cell with vacuum): from 63 s (96 atoms, 1 k-point) to 3.2 min (144 atoms, 1 k-point) on 16 vCPUs (AMD EPYC), summing to 6.2 min.", "Together these used 18 vCPU-hours.", "These runs were for 3 cuts of its faces together."]}}